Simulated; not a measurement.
{"material": "amorphous Al₅₅Y₃₁Si₁₄ oxide", "family": "silicate glasses and oxynitrides", "design": {"base": "Al", "second": "Y", "second_percent": 31, "third": "Si", "third_percent": 14, "fourth": null, "fourth_percent": 0, "nitrogen": 0}, "nominal_atomic_percent": {"Al": 21.4, "O": 61.09, "Si": 5.45, "Y": 12.06}, "method": "One cell of this glass, which learned potentials quenched from the melt and DFT then relaxed. One cell's values scatter about the glass's. Springs kept the hot anions from pairing. So fast a quench leaves more disorder than a real glass has, and the composition may really crystallise or unmix. VASP then calculated the cells in r²SCAN+rVV10 at one k-point, without spin. A cell counts as relaxed if no force is over 0.15 eV/Å. A learned potential proposes how the ions follow a strain or a field, and directions in which it slides are pinned. That can leave one cell's modulus a fifth too high. The moduli are Voigt's averages, an upper bound. Neighbours are counted within 1.32 times the cation's usual distance to its three nearest anions, and their means are over the cations. The mean bond length averages each kind of bond's median. The formation energy is from the elements' crystals and molecules, whose runs had their own cutoff and k-meshes, with no correction. The electrons' responses are plain r²SCAN's. The spectrum is of independent electrons on a finer mesh, with the empty bands raised by HSE06's shift. Tauc's line is fitted where α is 30,000 to 200,000 per cm, and no gap is given where it ends well below the cells' lowest transitions. The index is at 633 nm, from ε∞ in a finite field, with that spectrum's dispersion.", "check_against_measurements": {"summary": "Against measurements on dense films and bulk glasses of oxides and oxynitrides, this method's mean error, and its root-mean-square error in a change, were: density 1% low and 5% (45 cases); Young's modulus 18% low and 21% (29 cases); index 1% high and 3% (34 cases); dielectric constant κ 3% low and 37% (76 cases); Tauc gap 13% low and 23% (31 cases, and 1 with no value). Over amorphous materials of all sorts, they were 1% high and 2% for 50 bond lengths, and 1% high and 13% for 53 coordination numbers. No formation energy or thermal conductivity was compared.", "properties": {"density": {"bar": "met", "least_change_taken_as_resolved": "12%"}, "Young's modulus": {"bar": "missed, with an error in a change of 21% (23% among films), against a bar of 11% and 64% for predicting no change", "least_change_taken_as_resolved": "26%"}, "refractive index": {"bar": "missed, with an error in a change of 4.1% among films, against a bar of 3.5% and 19% for predicting no change", "least_change_taken_as_resolved": "7%"}, "dielectric constant κ": {"bar": "missed, with an error in a change of 37% (45% among films), against a bar of 15% and 90% for predicting no change", "least_change_taken_as_resolved": "45%"}, "Tauc gap": {"bar": "missed, with an error in a change of 23%, against a bar of 9% and 39% for predicting no change", "least_change_taken_as_resolved": "26%"}, "mean bond length": {"bar": "missed, with an error in a change of 2.7% among films, against a bar of 2% and 22% for predicting no change", "least_change_taken_as_resolved": "4%"}, "mean coordination number": {"bar": "missed, with an error in a change of 13% (15% among films), against a bar of 10% and 69% for predicting no change", "least_change_taken_as_resolved": "17%"}}}, "atoms_in_the_cell": {"Al": 21, "O": 61, "Si": 5, "Y": 13}, "density_g_per_cm3": 3.764, "youngs_modulus_gpa": 109.262, "mean_coordination": 4.974, "mean_bond_length_angstrom": 1.983, "formation_energy_ev_per_atom": -3.413, "bulk_modulus_gpa": 100.207, "shear_modulus_gpa": 41.441, "failures": [], "structure_from_the_learned_potential": {"cubic_cell_side_angstrom": 10.781, "positions_angstrom": {"Al": [[8.805, 6.931, 10.483], [0.365, 2.953, 4.448], [0.677, 8.609, 9.304], [3.831, 5.179, 0.045], [3.428, 2.072, 9.492], [6.408, 3.324, 6.581], [8.145, 2.74, 4.312], [9.088, 4.618, 6.526], [0.065, 2.131, 10.517], [7.546, 7.398, 3.124], [10.217, 0.519, 2.312], [4.748, 2.4, 2.522], [9.747, 0.48, 7.977], [3.249, 10.273, 3.078], [7.017, 0.409, 6.328], [0.942, 6.081, 7.112], [6.262, 6.951, 8.966], [5.837, 8.16, 5.875], [3.893, 4.435, 7.949], [10.575, 8.341, 1.717], [1.612, 10.591, 0.094]], "O": [[5.489, 10.274, 0.871], [3.849, 8.59, 2.917], [8.611, 3.163, 2.704], [9.922, 1.897, 8.955], [10.498, 9.65, 2.921], [7.028, 1.296, 0.052], [10.575, 4.737, 7.452], [4.786, 4.074, 6.364], [8.155, 10.66, 7.51], [0.527, 3.755, 9.972], [6.19, 9.851, 5.525], [2.688, 4.656, 1.351], [6.631, 7.759, 7.371], [7.841, 8.341, 9.752], [0.888, 4.131, 3.198], [3.327, 3.069, 3.48], [9.173, 6.972, 3.799], [5.33, 4.189, 2.581], [0.418, 0.919, 0.955], [8.487, 0.594, 1.971], [4.415, 1.999, 0.848], [7.891, 1.099, 4.909], [6.452, 7.145, 4.546], [9.241, 2.53, 0.486], [8.917, 7.853, 1.268], [2.741, 10.387, 1.416], [7.327, 5.806, 2.369], [10.348, 9.757, 8.571], [9.715, 8.736, 5.711], [5.358, 5.816, 0.598], [9.584, 3.657, 5.078], [2.442, 5.325, 7.516], [4.391, 0.802, 3.594], [3.789, 3.84, 9.695], [5.836, 1.68, 6.589], [2.878, 6.59, 10.332], [0.394, 9.187, 0.289], [0.016, 1.024, 6.688], [4.955, 5.811, 8.409], [3.133, 5.621, 3.84], [9.478, 5.37, 0.441], [6.501, 1.927, 2.512], [1.625, 2.858, 5.613], [0.6, 6.794, 2.002], [8.929, 6.375, 6.328], [5.105, 8.122, 9.644], [7.846, 3.779, 7.476], [4.72, 0.891, 9.429], [10.345, 7.158, 9.551], [7.656, 5.927, 9.475], [3.178, 2.552, 7.746], [7.004, 8.905, 2.541], [7.096, 3.722, 0.664], [1.8, 1.374, 9.801], [0.59, 6.644, 5.369], [2.217, 9.987, 4.522], [10.704, 1.425, 3.739], [1.264, 7.687, 7.778], [2.379, 9.28, 9.676], [4.13, 7.642, 5.975], [6.931, 3.836, 4.97]], "Si": [[2.507, 4.406, 2.944], [9.826, 7.206, 5.25], [5.414, 0.938, 0.091], [7.857, 2.212, 1.402], [6.32, 4.876, 1.484]], "Y": [[3.463, 7.531, 8.272], [6.514, 10.727, 3.455], [9.661, 5.174, 2.532], [5.29, 5.311, 4.503], [0.954, 2.807, 7.77], [8.718, 8.389, 7.788], [3.644, 2.089, 5.625], [3.903, 8.586, 0.571], [8.652, 3.921, 9.695], [0.9, 5.708, 0.017], [7.65, 9.708, 0.58], [2.611, 7.687, 4.427], [0.177, 10.443, 5.052]]}}, "structure_relaxed_by_dft": {"cubic_cell_side_angstrom": 10.779, "positions_angstrom": {"Al": [[8.799, 6.915, 10.468], [0.359, 2.951, 4.453], [0.684, 8.601, 9.288], [3.828, 5.191, 0.041], [3.426, 2.082, 9.501], [6.395, 3.315, 6.577], [8.13, 2.74, 4.311], [9.072, 4.614, 6.526], [0.072, 2.124, 10.514], [7.54, 7.388, 3.132], [10.21, 0.507, 2.312], [4.756, 2.409, 2.535], [9.736, 0.486, 7.981], [3.244, 10.284, 3.073], [7.011, 0.404, 6.318], [0.929, 6.079, 7.116], [6.263, 6.954, 8.97], [5.84, 8.151, 5.868], [3.885, 4.435, 7.948], [10.582, 8.323, 1.721], [1.618, 10.577, 0.08]], "O": [[5.498, 10.288, 0.888], [3.831, 8.593, 2.905], [8.617, 3.166, 2.71], [9.92, 1.908, 8.951], [10.5, 9.636, 2.916], [7.039, 1.306, 0.061], [10.56, 4.736, 7.457], [4.779, 4.077, 6.375], [8.147, 10.66, 7.511], [0.558, 3.75, 9.986], [6.2, 9.836, 5.508], [2.692, 4.663, 1.35], [6.63, 7.747, 7.364], [7.807, 8.314, 9.745], [0.89, 4.118, 3.2], [3.336, 3.082, 3.489], [9.167, 6.977, 3.796], [5.341, 4.193, 2.597], [0.373, 0.855, 0.914], [8.479, 0.59, 1.986], [4.427, 2.023, 0.854], [7.899, 1.097, 4.911], [6.451, 7.13, 4.543], [9.255, 2.533, 0.495], [8.936, 7.854, 1.241], [2.747, 10.413, 1.408], [7.346, 5.815, 2.345], [10.33, 9.769, 8.613], [9.719, 8.738, 5.716], [5.353, 5.817, 0.605], [9.579, 3.648, 5.083], [2.429, 5.322, 7.522], [4.391, 0.808, 3.585], [3.78, 3.848, 9.695], [5.82, 1.67, 6.56], [2.875, 6.611, 10.339], [0.474, 9.107, 0.297], [0.018, 1.015, 6.695], [4.939, 5.815, 8.428], [3.122, 5.635, 3.835], [9.484, 5.366, 0.428], [6.507, 1.939, 2.533], [1.624, 2.853, 5.615], [0.595, 6.768, 2.018], [8.921, 6.372, 6.329], [5.102, 8.136, 9.64], [7.836, 3.769, 7.476], [4.735, 0.914, 9.43], [10.326, 7.155, 9.514], [7.639, 5.907, 9.483], [3.178, 2.554, 7.751], [7.01, 8.89, 2.521], [7.099, 3.72, 0.669], [1.805, 1.371, 9.808], [0.582, 6.633, 5.373], [2.226, 10.007, 4.528], [10.717, 1.424, 3.724], [1.265, 7.691, 7.769], [2.39, 9.31, 9.632], [4.134, 7.634, 5.965], [6.926, 3.842, 4.976]], "Si": [[2.504, 4.411, 2.942], [9.819, 7.203, 5.251], [5.422, 0.954, 0.101], [7.865, 2.216, 1.414], [6.323, 4.879, 1.488]], "Y": [[3.465, 7.541, 8.262], [6.512, 10.716, 3.44], [9.665, 5.173, 2.523], [5.266, 5.312, 4.522], [0.954, 2.814, 7.771], [8.705, 8.398, 7.791], [3.632, 2.069, 5.62], [3.896, 8.599, 0.562], [8.643, 3.912, 9.689], [0.898, 5.716, 0.002], [7.65, 9.703, 0.566], [2.601, 7.694, 4.428], [0.179, 10.446, 5.053]]}}, "run_times": ["melt and quench on the learned potential PET-MAD-S 1.6 (with VASP's single points, to correct its pressure), 6 runs (98 to 103 atoms): 3,946 to 10,079 s each on 4 vCPUs (AMD EPYC, Intel Xeon).", "r²SCAN+rVV10 relaxation in VASP, 6 runs (98 to 103 atoms): 182 to 971 s each on 16 vCPUs (AMD EPYC, Intel Xeon).", "r²SCAN response to a field in VASP, 4 runs (98 to 103 atoms): 651 to 2,184 s each on 16 vCPUs (AMD EPYC, Intel Xeon).", "r²SCAN+rVV10 force constants in VASP, 4 runs (98 to 103 atoms): 382 to 686 s each on 16 vCPUs (AMD EPYC, Intel Xeon).", "r²SCAN+rVV10 elastic constants in VASP, 6 runs (98 to 103 atoms): 591 to 958 s each on 16 vCPUs (AMD EPYC, Intel Xeon).", "HSE06 levels in VASP, 4 runs (98 to 103 atoms): 174 to 217 s each on 16 vCPUs (AMD EPYC, Intel Xeon).", "r²SCAN optical spectrum in VASP, 4 runs (98 to 103 atoms): 581 to 638 s each on 16 vCPUs (AMD EPYC, Intel Xeon)."]}